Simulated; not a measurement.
{"formula": "TlZn(SO4)Cl", "space_group": "P2_1/c", "property": "electric field gradients and quadrupole couplings", "method": {"name": "r²SCAN", "program": "dft", "known_error": "In our tests on 74 crystals, 83 quadrupole couplings of various elements lay typically 10% from the measured ones, and within 25% four times in five, though small ones can be far off."}, "notes": ["The gradients are for atoms at rest. Vzz is the tensor's principal value of largest size. A coupling is the size of eQVzz/h, for the isotope's tabulated quadrupole moment Q (Stone, IAEA, INDC(NDS)-0833, 2021). A site's number counts its element's sites in the structure's order.", "Spin–orbit coupling is left out, which can move the gradients at and beside Tl. In our tests it moved some heavy elements' by next to nothing, and Bi's in Bi₂Se₃ by over half.", "We haven't compared a gradient at Tl with measurement, so the known error doesn't cover it.", "The remaining notes are on the crystal's structure and ground state.", "The gap in r²SCAN is typically 20 to 30% too narrow, by our tests.", "With spin–orbit coupling a gap in r²SCAN is usually too narrow, so it needn't be nearer the real one than the gap without."], "caution": "Some of these results are doubtful; see the notes after them.", "structure": {"cell": {"a": 7.223, "b": 9.594, "c": 8.113, "beta": 94.11}, "sites": [["Tl", "4e", 0.1299, 0.0888, 0.291], ["Zn", "4e", 0.4053, 0.6997, 0.4623], ["S", "4e", 0.3884, 0.0624, 0.7282], ["Cl", "4e", 0.1231, 0.682, 0.5441], ["O", "4e", 0.2054, 0.0692, 0.6416], ["O", "4e", 0.385, 0.1431, 0.886], ["O", "4e", 0.4465, 0.5838, 0.2665], ["O", "4e", 0.4648, 0.6189, 0.8729]], "relaxed_in": "r²SCAN", "starting_structure": "a measured one from the Crystallography Open Database"}, "values": {"sites": {"Tl": {"Vzz_1e21_V_per_m2": 5.24, "asymmetry": 0.56}, "Zn": {"Vzz_1e21_V_per_m2": -2.65, "asymmetry": 0.9, "isotope": "67Zn", "quadrupole_coupling_size_MHz": 7.81, "highest_NQR_line_MHz": 2.1}, "S": {"Vzz_1e21_V_per_m2": -2.58, "asymmetry": 0.58, "isotope": "33S", "quadrupole_coupling_size_MHz": 4.32, "highest_NQR_line_MHz": 2.28}, "Cl": {"Vzz_1e21_V_per_m2": 11.4, "asymmetry": 0.03, "Vzz_axis": "towards a neighbouring Zn", "isotope": "35Cl", "quadrupole_coupling_size_MHz": 22.5, "highest_NQR_line_MHz": 11.2}, "O1": {"Vzz_1e21_V_per_m2": 13.0, "asymmetry": 0.09, "isotope": "17O", "quadrupole_coupling_size_MHz": 8.03, "highest_NQR_line_MHz": 2.41}, "O2": {"Vzz_1e21_V_per_m2": 14.2, "asymmetry": 0.21, "isotope": "17O", "quadrupole_coupling_size_MHz": 8.78, "highest_NQR_line_MHz": 2.61}, "O3": {"Vzz_1e21_V_per_m2": 14.2, "asymmetry": 0.23, "isotope": "17O", "quadrupole_coupling_size_MHz": 8.81, "highest_NQR_line_MHz": 2.62}, "O4": {"Vzz_1e21_V_per_m2": 14.7, "asymmetry": 0.22, "isotope": "17O", "quadrupole_coupling_size_MHz": 9.1, "highest_NQR_line_MHz": 2.71}}}, "ground_state": {"method": "r²SCAN", "program": "dft", "energy_above_hull_meV_per_atom": 0, "magnetic_order": "none"}, "notes_on_the_results": {"notes": ["Among the atoms of Cl, Vzz lies along 2 different directions.", "By Löwdin's projections, Cl's p orbital along the axis of Vzz holds 1.77 electrons, and the two across it 1.90 each on average. These counts move charge from anions to cations, so they compare only between sites with like neighbours, and to about 0.03 electron. In our tests an imbalance of under 0.2 electron followed the gradient poorly.", "Where the asymmetry is near 1, Vzz's sign and axis say little."]}, "run_times": {"this_property": ["r²SCAN single point with electric field gradients (32 atoms, 72 k-points): 15 s on 16 vCPUs (AMD EPYC).", "r²SCAN single point (32 atoms, 72 k-points): 24 s on 16 vCPUs (AMD EPYC).", "Together these used 10 vCPU-minutes."]}}